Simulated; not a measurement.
{"formula": "Zr4Ti2Ga3N3", "space_group": "C2/c", "property": "Bader charges", "method": {"name": "r²SCAN, with Bader's analysis of the density", "program": "our DFT code", "known_error": "In our tests on over 100 crystals, our DFT code's and VASP's mean charges of an element differed by 0.01 e in the median, and by about 0.3 e at most, in perchlorates, where our DFT code's match a calculation with all the electrons."}, "notes": ["A Bader charge is not an oxidation state: in a salt it's usually smaller, and in an alloy it also counts how the atoms share the space.", "Our own script averages the atoms' charges, and gives any maximum of the density on a bond between two like atoms of a non-metal or metalloid to those atoms.", "Electrons between the atoms, as in an electride, count as an atom's unless the density has a maximum there."], "values": {"mean_charges_e": {"Zr": 1.58, "Ti": 1.44, "Ga": -1.12, "N": -1.95}, "mean_basin_volumes_Å3": {"Zr": 13.9, "Ti": 10.0, "Ga": 22.3, "N": 12.2}}, "structure": {"cell": {"a": 9.564, "b": 5.524, "c": 13.943, "beta": 103.27}, "sites": [["Zr", "8f", 0.1154, 0.0816, 0.0949], ["Zr", "8f", 0.217, 0.0848, 0.4051], ["Ti", "8f", 0.0572, 0.4155, 0.919], ["Ga", "4e", 0, 0.8694, 0.25], ["Ga", "8f", 0.143, 0.4402, 0.2491], ["N", "4c", 0.25, 0.25, 0], ["N", "8f", 0.081, 0.2571, 0.5]], "relaxed_in": "r²SCAN", "starting_structure": "a calculated one from the Open Quantum Materials Database"}, "ground_state": {"method": "r²SCAN", "program": "our DFT code", "energy_above_hull_meV_per_atom": 64, "magnetic_order": "none"}, "run_times": {"this_property": ["Our DFT code, r²SCAN single point with Bader charges (24 atoms, 300 k-points): 25 s on 16 vCPUs (AMD EPYC)."]}}